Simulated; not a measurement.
{"formula": "BaRhIrSi2", "space_group": "I-4m2", "property": "Mössbauer parameters", "of": {"nucleus": "193Ir"}, "method": {"name": "r²SCAN", "program": "dft", "known_error": "These runs use's own PAW data, which differ from the ground state's."}, "notes": ["Spin–orbit coupling is left out, which can move the gradients at and beside Ir. In our tests it moved some heavy elements' by next to nothing, and Bi's in Bi₂Se₃ by over half."], "values": {"sites": {"Ir": {"isomer_shift_mm_per_s": 0.12, "quadrupole_splitting_mm_per_s": 1.75, "Vzz_1e21_V_per_m2": 11.4, "asymmetry": 0, "Vzz_axis": "along c"}}}, "structure": {"cell": {"a": 4.111, "c": 12.182}, "sites": [["Ba", "2a", 0, 0, 0], ["Rh", "2c", 0, 0.5, 0.25], ["Ir", "2d", 0, 0.5, 0.75], ["Si", "4e", 0, 0, 0.3457]], "relaxed_in": "r²SCAN", "starting_structure": "a calculated one from the Alexandria database"}, "ground_state": {"method": "r²SCAN", "program": "dft", "energy_above_hull_meV_per_atom": 32, "magnetic_order": "none"}, "notes_on_the_results": {"notes": ["The parameters are for atoms at rest. Velocities are for the γ ray of 73 keV. The splitting has the sign of eQVzz, for the ground level's tabulated quadrupole moment Q of +751 mb (Stone, IAEA, INDC(NDS)-0833, 2021).", "By Löwdin's projections in the DFT code, Ir's d orbitals hold 8.10 electrons, and dxy + dx²−y² − (dxz + dyz)/2 − dz² is −0.20, with z along the axis of Vzz. These counts move charge from anions to cations, so they compare only between sites with like neighbours, and to about 0.03 electron. A positive imbalance makes Vzz more positive, but uneven p orbitals, which aren't counted, often outweigh it.", "The isomer shift is against Ir metal, from the density at the nucleus by a straight line that is fitted to the measured shifts of 7 sites. So few sites make the known error itself unsure, and five of them are complex ions, which we calculated in salts of our own choice."]}, "run_times": {"this_property": ["r²SCAN single point with electric field gradients (5 atoms, 4,000 k-points): 57 s on 4 vCPUs (Intel Xeon).", "r²SCAN single point with electric field gradients on a coarser k-mesh as a check (5 atoms, 1,944 k-points): 26 s on 4 vCPUs (Intel Xeon).", "r²SCAN single point (5 atoms, 864 k-points): 18 s on 4 vCPUs (AMD EPYC).", "Together these used 6.7 vCPU-minutes."]}}